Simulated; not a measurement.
{"subject": "A step of wet etching: the In–N bond of In(OH)F(H₂O)–NHIn(OH)₂(H₂O), attacked in water by HF with H₃O⁺, with 3 further water molecules", "context": "The cluster is a free molecule that stands for one site of InN, with no lattice to hold it. A metal starts with at most four neighbours here, fewer than it has in many solids, and so may react far more easily than its film. Its levels include its uptake of water, which is taken to be fast, so they aren't like for like with a nonmetal's. It can take up only the case's own few waters, which it shares with any second metal, so it may still have too few. The etchant is met in acidified HF. Clusters and etchants are crossed systematically, so this needn't be a workable etch, and one step's rate isn't a film's etch rate.", "cluster_smiles": "[OH][In]([OH])(<-[OH2])[NH:2][In:1]([OH])(<-[OH2])[F]", "etchant_smiles": "[FH:3].[OH3+]", "numbered_atoms": "1 is the centre, 2 leaves it, and 3 or an atom like it attacks. Protons on N, O, S and halogens are free to move, so the names are of the starting forms.", "total_charge": 1, "method": {"search": "A learned potential (OrbMol-v2), with a correction for the solvent that we fitted to DFT, searched at random for the complexes, intermediates and saddles, with protons passing directly or by way of the other molecules. It kept only paths on which the named etchant breaks the named bond, though a water may bind the centre too, and which leave the cluster's other bonds whole. So an attack by another of the molecules, on another bond or on a capping group may be faster. It also left out structures with a further bridge to a metal, which can be much lower. Most of that search ran on a quicker network that we taught to copy the potential, which then refined the lowest. A second search tried more of the waters on each metal, and other ways of sharing them and their protons, at the minima and saddles of the likelier paths, and a third did so again at those that then seemed to decide the barrier. DFT converged those that seemed clearly lower, and ωB97M-V chose among them. B3LYP-D4 binds each of a metal's ligands about 10 kJ/mol more weakly than ωB97M-V. That, and its liking for H₃O⁺, were then allowed for in choosing those forms, the paths and the side wells. All structures are closed shells, so no path by way of radicals, or of the solid's own electrons and holes, was searched.", "structures_and_vibrations": "B3LYP-D4 in PySCF, in a C-PCM continuum of water with SMD's radii (but at least 2 Å for metals), then converged the lowest candidates, followed each saddle downhill to both its ends by relaxations in short steps, and gave the vibrations, by differences of its forces. Its basis is def2-SVP on H to F, and def2-TZVP on heavier atoms without the main groups' f functions, with diffuse functions on N, chalcogens and halogens. Every structure, vibration and energy here is from DFT or beyond. ", "energies": "Final energies are single points by PySCF, in the def2-TZVPD basis with density fitting, in SMD's continuum of water at 25 °C, with SMD18's radii for Br and I and at least 2 Å for each metal. Elements past Kr have def2's scalar-relativistic core potentials, and there is no other relativity, no spin–orbit coupling and no counterpoise correction. The second continuum is C-PCM, with 1.2 times the van der Waals radii (1.32 Å for H, and at least 2.4 Å for metals) and no surface tensions. The values in a vacuum are on the same structures. There most ions with two or more negative charges don't bind their last electrons, which only the basis holds in. CCSD(T) is a composite estimate of its basis limit in a vacuum, with ωB97M-V's solvation energy added: Hartree–Fock in quadruple zeta, MP2's correlation extrapolated from triple and quadruple zeta (both by PySCF), and Psi4's DLPNO-CCSD(T) less its local MP2 in triple zeta, with its normal cut-offs, but for a tight one on pairs and looser ones on triples. The bases are jun-cc-pV(n+d)Z for H, B to F and Al to Cl, cc-pwCVnZ for the d block, and aug-cc-pwCVnZ less its highest diffuse shell for the heavier p block, with core potentials from Cu on. The d block's outer cores and the heavier p block's d shells are correlated, and other cores are frozen. On 14 small reactions of ours, the local approximation was 0.014 eV (0.6% of their mean size) from canonical CCSD(T) on average, and at most 0.04 eV (3%), and bound every complex a little too weakly.", "charges_and_bond_orders": "Charges, Wiberg's bond orders (both in intrinsic atomic orbitals) and frontier levels are ωB97M-V's in SMD. Atoms are numbered by their lines in that point's own structure, and angles are in degrees.", "free_energies": "A free energy adds to each method's energy the zero-point and thermal terms of a rigid rotor and harmonic oscillator, with Grimme's free-rotor entropy for soft modes, at 1 mol/L. Each state is the lowest arrangement that was found for it, with no symmetry number or entropy of conformers, so values are for one bond. Changes of conformer and of hydrogen bonds, the moves of protons away from an intermediate's centre or within the reactants' and products' complexes, and a metal's uptake of water are all taken to be fast.", "barriers_and_rates": "The barrier is the largest rise in free energy along the path, from the separate reactants, their complex, or any intermediate that is reached before that rise's top. B3LYP-D4, with estimated thermal terms, judges which minima off the path are so reached. But where such a minimum seemed deep enough to raise the barrier, and its way in lay within about 30 kJ/mol of that top, ωB97M-V at 25 °C settles it for all methods. Every method's barrier is along the path that is lowest by ωB97M-V, which needn't be its own lowest. Rates are Eyring's, with no tunnelling or recrossing. The continuum is that of pure water at 25 °C at every temperature, which is a rough stand-in for a hot or concentrated bath, and its own entropy is counted in the energy. Bringing molecules together costs a gas's entropy here, so a barrier from the separate reactants probably grows too fast with temperature, by roughly 15 kJ/mol in 100 K, and these rates give no reliable activation energy."}, "known_errors": "These calculations missed their check against measurements, in every method. On 31 measured rates of molecules in water, ωB97M-V's barriers are 13 kJ/mol (17%) off on average, which is over a hundredfold in rate. It orders 49 of 53 clearly different pairs of molecules' rates rightly, but its differences are about as far off as the measured ones are large. Against 19 etch rates of Si, Ge and their compounds, each taken as one site's barrier, it's 27 kJ/mol (30%) off, and orders only 16 of 21 clear pairs rightly, so it doesn't predict selectivities. Its 22 activation energies are 30 kJ/mol (51%) too low on average. No molecule tested an oxidation, fluoride's attack on Si, or any bond of Si or Ge but Si–O, and nothing tested HfO₂, ZrO₂, a low-k film or any III–V compound but AlN. For metals, ωB97M-V's barriers are 15 kJ/mol (29%) too low on average for eight exchanges on dissolved Al and Ga. Against nine etch rates of metals' oxides they are 44 (54%) too low, and order only 8 of 14 clear pairs rightly. In our own tests, three new searches in place of the one, with an earlier and less thorough way of following them up, moved 102 barriers by 4 kJ/mol (6%) on average, 13 of them by over 10, and by at most 26. Converging and vibrating the structures again in a triple-zeta basis on every atom moved 21 smaller cases' barriers by 1.2 kJ/mol (1.4%) on average, and by at most 4. The forces leave out the grid's response. Adding it, on a finer grid, moved 34 structures' free energies by 0.3 kJ/mol on average (0.4% of a typical barrier), and by at most 3.", "separate_reactants": {"about": "The zero of every level is the cluster alone at 1 mol/L, and the etchant together with its waters at 1 mol/L, each in the continuum. That leaves out the coming together of HF and H₃O⁺ from a dilute bath, whose free energy is +21 kJ/mol by ωB97M-V at 1 mol/L, from three waters round each. The cluster's form has NH₂(In)(In) and OH(In) in place of the named form's NH(In)(In) and OH₂(In), since none was found that is clearly lower by ωB97M-V. Its metal has taken up no more water there, so the other levels include any that it then binds.", "cluster": {"centre": "In6", "centre's_charge": 1.67, "centre's_neighbours": [{"atoms": "In6–N5", "group": "NH₂(In), which leaves", "length_ang": 2.165, "bond_order": 0.48, "charge": -1.01, "hydrogen_bonds_accepted": 0}, {"atoms": "In6–O7", "group": "OH", "length_ang": 2.083, "bond_order": 0.5, "charge": -0.91, "hydrogen_bonds_accepted": 1, "angle_from_the_leaving_atom": 106}, {"atoms": "In6–O8", "group": "OH", "length_ang": 2.049, "bond_order": 0.61, "charge": -0.99, "hydrogen_bonds_accepted": 0, "angle_from_the_leaving_atom": 118}, {"atoms": "In6–F9", "group": "F", "length_ang": 2.049, "bond_order": 0.46, "charge": -0.71, "hydrogen_bonds_accepted": 0, "angle_from_the_leaving_atom": 105}], "highest_filled_eV": -10.74, "lowest_empty_eV": -0.1, "imaginary_modes_counted_as_real_per_cm": ["30i"]}, "etchant_with_its_waters": {"molecules": "HF + H₃O⁺ + 3 H₂O", "highest_filled_eV": -12.274, "imaginary_modes_counted_as_real_per_cm": ["30i"]}}, "mechanism": "binding first: the metal takes a new group, beside its waters or in place of one, and the bond breaks afterwards", "lowest_path_found": [{"point": "the reactants' complex", "molecules": "In₂H₁₆NO₈F²⁺ + F⁻ + H₂O", "free_energy_at_25_C_kJ_per_mol": {"ωB97M-V": -119.4, "PBE0-D3(BJ)": -100.2, "r²SCAN-D4": -119.9, "LC-ωPBE-D3(BJ)": -107.1, "ωB97M-V in C-PCM": -141.1}, "energy_without_thermal_terms_by_ωB97M-V_kJ_per_mol": -214.1, "centre": "In6", "centre's_charge": 1.62, "centre's_neighbours": [{"atoms": "In6–N5", "group": "NH₂(In), which leaves", "length_ang": 2.178, "bond_order": 0.47, "charge": -1.0, "hydrogen_bonds_accepted": 0}, {"atoms": "In6–O4", "group": "OH₂", "length_ang": 2.304, "bond_order": 0.26, "charge": -0.71, "hydrogen_bonds_accepted": 0, "angle_from_the_leaving_atom": 88}, {"atoms": "In6–F9", "group": "F", "length_ang": 2.052, "bond_order": 0.46, "charge": -0.71, "hydrogen_bonds_accepted": 0, "angle_from_the_leaving_atom": 172}, {"atoms": "In6–O11", "group": "OH₂", "length_ang": 2.231, "bond_order": 0.32, "charge": -0.76, "hydrogen_bonds_accepted": 0, "angle_from_the_leaving_atom": 98}, {"atoms": "In6–O13", "group": "OH₂", "length_ang": 2.266, "bond_order": 0.29, "charge": -0.75, "hydrogen_bonds_accepted": 0, "angle_from_the_leaving_atom": 89}, {"atoms": "In6–O14", "group": "OH₂", "length_ang": 2.24, "bond_order": 0.3, "charge": -0.73, "hydrogen_bonds_accepted": 0, "angle_from_the_leaving_atom": 92}]}, {"point": "saddle 1", "what": "Between the two ends of its descents, In6–F10 forms.", "unstable_mode_per_cm": "93i", "that_mode_mostly_changes": ["In6–F10"], "free_energy_at_25_C_kJ_per_mol": {"ωB97M-V": -95.7, "PBE0-D3(BJ)": -79.8, "r²SCAN-D4": -97.4, "LC-ωPBE-D3(BJ)": -85.6, "ωB97M-V in C-PCM": -106.2}, "energy_without_thermal_terms_by_ωB97M-V_kJ_per_mol": -184.5, "centre": "In6", "centre's_charge": 1.65, "centre's_neighbours": [{"atoms": "In6–N5", "group": "NH₂(In), which leaves", "length_ang": 2.146, "bond_order": 0.51, "charge": -1.0, "hydrogen_bonds_accepted": 0}, {"atoms": "In6–O7", "group": "OH₂", "length_ang": 2.188, "bond_order": 0.35, "charge": -0.75, "hydrogen_bonds_accepted": 0, "angle_from_the_leaving_atom": 101}, {"atoms": "In6–F9", "group": "F", "length_ang": 2.053, "bond_order": 0.44, "charge": -0.66, "hydrogen_bonds_accepted": 1, "angle_from_the_leaving_atom": 108}, {"atoms": "In6–F10", "group": "F", "length_ang": 2.889, "bond_order": 0.08, "charge": -0.66, "hydrogen_bonds_accepted": 3, "angle_from_the_leaving_atom": 77}, {"atoms": "In6–O11", "group": "OH₂", "length_ang": 2.246, "bond_order": 0.31, "charge": -0.73, "hydrogen_bonds_accepted": 0, "angle_from_the_leaving_atom": 94}, {"atoms": "In6–O14", "group": "OH₂", "length_ang": 2.199, "bond_order": 0.33, "charge": -0.73, "hydrogen_bonds_accepted": 0, "angle_from_the_leaving_atom": 133}]}, {"point": "intermediate 1", "what": "an intermediate with the bond whole, and a new group other than water on the metal", "molecules": "In₂H₁₄NO₇F₂⁺ + 2 H₂O", "free_energy_at_25_C_kJ_per_mol": {"ωB97M-V": -132.8, "PBE0-D3(BJ)": -108.4, "r²SCAN-D4": -131.6, "LC-ωPBE-D3(BJ)": -116.4, "ωB97M-V in C-PCM": -154.5}, "energy_without_thermal_terms_by_ωB97M-V_kJ_per_mol": -225.4, "centre": "In6", "centre's_charge": 1.62, "centre's_neighbours": [{"atoms": "In6–N5", "group": "NH₂(In), which leaves", "length_ang": 2.191, "bond_order": 0.45, "charge": -1.0, "hydrogen_bonds_accepted": 0}, {"atoms": "In6–O7", "group": "OH₂", "length_ang": 2.261, "bond_order": 0.28, "charge": -0.74, "hydrogen_bonds_accepted": 0, "angle_from_the_leaving_atom": 88}, {"atoms": "In6–O8", "group": "OH₂", "length_ang": 2.272, "bond_order": 0.29, "charge": -0.73, "hydrogen_bonds_accepted": 0, "angle_from_the_leaving_atom": 88}, {"atoms": "In6–F9", "group": "F", "length_ang": 2.082, "bond_order": 0.41, "charge": -0.67, "hydrogen_bonds_accepted": 1, "angle_from_the_leaving_atom": 173}, {"atoms": "In6–F10", "group": "F", "length_ang": 2.118, "bond_order": 0.37, "charge": -0.68, "hydrogen_bonds_accepted": 1, "angle_from_the_leaving_atom": 89}, {"atoms": "In6–O11", "group": "OH₂", "length_ang": 2.244, "bond_order": 0.3, "charge": -0.75, "hydrogen_bonds_accepted": 0, "angle_from_the_leaving_atom": 101}]}, {"point": "saddle 2", "what": "Between the two ends of its descents, In6–O8 forms, In6–N5 breaks and H22 moves from O8 to N5.", "unstable_mode_per_cm": "173i", "that_mode_mostly_changes": ["N5–H22", "N5–In6"], "free_energy_at_25_C_kJ_per_mol": {"ωB97M-V": -59.0, "PBE0-D3(BJ)": -20.5, "r²SCAN-D4": -57.6, "LC-ωPBE-D3(BJ)": -33.9, "ωB97M-V in C-PCM": -92.2}, "energy_without_thermal_terms_by_ωB97M-V_kJ_per_mol": -133.7, "centre": "In6", "centre's_charge": 1.61, "centre's_neighbours": [{"atoms": "In6–N5", "group": "NH₂(In), which leaves", "length_ang": 2.823, "bond_order": 0.15, "charge": -1.02, "hydrogen_bonds_accepted": 1}, {"atoms": "In6–O7", "group": "OH₂", "length_ang": 2.356, "bond_order": 0.23, "charge": -0.72, "hydrogen_bonds_accepted": 0, "angle_from_the_leaving_atom": 137}, {"atoms": "In6–O8", "group": "OH₂", "length_ang": 2.322, "bond_order": 0.24, "charge": -0.73, "hydrogen_bonds_accepted": 0, "angle_from_the_leaving_atom": 63}, {"atoms": "In6–F9", "group": "F", "length_ang": 2.04, "bond_order": 0.47, "charge": -0.7, "hydrogen_bonds_accepted": 0, "angle_from_the_leaving_atom": 85}, {"atoms": "In6–F10", "group": "F", "length_ang": 2.138, "bond_order": 0.34, "charge": -0.67, "hydrogen_bonds_accepted": 1, "angle_from_the_leaving_atom": 71}, {"atoms": "In6–O11", "group": "OH", "length_ang": 2.083, "bond_order": 0.5, "charge": -0.91, "hydrogen_bonds_accepted": 1, "angle_from_the_leaving_atom": 95}, {"atoms": "In6–O14", "group": "OH₂", "length_ang": 2.348, "bond_order": 0.24, "charge": -0.72, "hydrogen_bonds_accepted": 0, "angle_from_the_leaving_atom": 145}], "other_changing_bonds": [{"atoms": "N5–H22", "length_ang": 1.831, "bond_order": 0.09}]}, {"point": "the products' complex", "molecules": "InH₁₀NO₅ + InH₈O₄F₂⁺", "free_energy_at_25_C_kJ_per_mol": {"ωB97M-V": -153.6, "PBE0-D3(BJ)": -124.4, "r²SCAN-D4": -159.9, "LC-ωPBE-D3(BJ)": -142.4, "ωB97M-V in C-PCM": -195.5}, "energy_without_thermal_terms_by_ωB97M-V_kJ_per_mol": -222.2, "centre": "In6", "centre's_charge": 1.65, "centre's_neighbours": [{"atoms": "In6–N5", "group": "NH₃(In), which leaves", "length_ang": 6.391, "bond_order": 0, "charge": -0.8, "hydrogen_bonds_accepted": 0}, {"atoms": "In6–O4", "group": "OH₂", "length_ang": 2.195, "bond_order": 0.33, "charge": -0.77, "hydrogen_bonds_accepted": 0}, {"atoms": "In6–O7", "group": "OH₂", "length_ang": 2.199, "bond_order": 0.34, "charge": -0.77, "hydrogen_bonds_accepted": 0}, {"atoms": "In6–O8", "group": "OH₂", "length_ang": 2.197, "bond_order": 0.33, "charge": -0.77, "hydrogen_bonds_accepted": 0}, {"atoms": "In6–F9", "group": "F", "length_ang": 2.065, "bond_order": 0.44, "charge": -0.73, "hydrogen_bonds_accepted": 0}, {"atoms": "In6–F10", "group": "F", "length_ang": 2.069, "bond_order": 0.44, "charge": -0.73, "hydrogen_bonds_accepted": 0}, {"atoms": "In6–O11", "group": "OH₂", "length_ang": 2.301, "bond_order": 0.25, "charge": -0.71, "hydrogen_bonds_accepted": 0}]}], "barrier": {"at_25_C_kJ_per_mol": {"ωB97M-V": 73.8, "PBE0-D3(BJ)": 87.8, "r²SCAN-D4": 74.0, "LC-ωPBE-D3(BJ)": 82.4, "ωB97M-V in C-PCM": 62.3}, "range_over_the_methods_kJ_per_mol": 25.5, "that_range_as_percent_of_ωB97M-V's_barrier": 35, "by_ωB97M-V_it_runs": "from intermediate 1 to saddle 2", "its_parts_by_ωB97M-V_kJ_per_mol": {"energy_in_a_vacuum": 114.3, "the_continuum": -22.6, "zero_point_energy": -12.0, "thermal_enthalpy": 5.5, "minus_T_times_entropy": -11.4}, "the_same_rise_by_the_structures'_B3LYP-D4_kJ_per_mol": 95.3}, "rates": [{"celsius": 25, "barrier_by_ωB97M-V_kJ_per_mol": 73.8, "log10_of_the_rate_per_second_with_1_mol_per_L_of_etchant_with_its_parts_together": {"ωB97M-V": -0.1, "PBE0-D3(BJ)": -2.6, "r²SCAN-D4": -0.2, "LC-ωPBE-D3(BJ)": -1.6, "ωB97M-V in C-PCM": 1.9}}, {"celsius": 80, "barrier_by_ωB97M-V_kJ_per_mol": 71.8, "log10_of_the_rate_per_second_with_1_mol_per_L_of_etchant_with_its_parts_together": {"ωB97M-V": 2.2, "PBE0-D3(BJ)": 0.2, "r²SCAN-D4": 2.2, "LC-ωPBE-D3(BJ)": 1.0, "ωB97M-V in C-PCM": 3.9}}], "net_reaction": {"about": "That bond's reaction with the neutral reagent, between separate molecules in the continuum with no explicit water, each at 1 mol/L but for water, which is pure. The form of [OH][In]([OH])(<-[OH2])[NH][In]([OH])(<-[OH2])[F] that is used has NH₂(In)(In) and OH(In) in place of the named form's NH(In)(In) and OH₂(In), since none was found that is clearly lower by ωB97M-V. The form of [NH2][In]([OH])([OH])<-[OH2] that is used has NH₃(In) and OH(In) in place of the named form's NH₂(In) and OH₂(In), since none was found that is clearly lower by ωB97M-V. Against eight measured equilibria, ωB97M-V's net reactions are 28 kJ/mol (109%) too favourable for the four in which HF replaces a borate's OH, and 6 (47%) off on average for the rest. Against the NBS tables (Wagman et al., J. Phys. Chem. Ref. Data 11, Suppl. 2, 1982), ωB97M-V in SMD hydrates a lone HF 14 kJ/mol (43%) too weakly, and a water 4 kJ/mol (16%) too strongly, which by itself makes the side with HF too high.", "smiles": "F + [OH][In]([OH])(<-[OH2])[NH][In]([OH])(<-[OH2])[F] >> [NH2][In]([OH])([OH])<-[OH2] + [OH][In](<-[OH2])([F])[F]", "free_energy_at_25_C_kJ_per_mol": {"ωB97M-V": -30.0, "PBE0-D3(BJ)": -21.8, "r²SCAN-D4": -29.7, "LC-ωPBE-D3(BJ)": -29.0, "CCSD(T)": -27.4, "ωB97M-V in C-PCM": -23.3}, "energy_without_thermal_terms_by_ωB97M-V_kJ_per_mol": -13.5}, "starts_in_the_search": 10660, "series": ["M(OH)F(H₂O)–NHM(OH)₂(H₂O), in which what changes is the element M", "In(OH)F(H₂O)–NHIn(OH)₂(H₂O) with each etchant"], "structures_ang": {"the separate cluster": ["O -2.127 -0.376 -2.647", "In -0.504 0.228 -1.556", "O 1.014 1.348 -2.352", "O -1.374 1.549 -0.029", "N 0.334 -1.330 -0.322", "In 0.811 -0.813 1.726", "O -0.385 0.831 2.179", "O 2.775 -0.462 2.188", "F 0.061 -2.357 2.845", "H -2.226 0.202 -3.419", "H 0.667 1.909 -3.063", "H -2.342 1.480 0.020", "H -1.002 1.314 0.916", "H 1.187 -1.676 -0.775", "H -0.315 -2.125 -0.310", "H 3.305 -1.244 1.970", "H 0.121 1.525 2.629"], "the reactants' complex": ["O -2.639 1.236 1.242", "In -1.860 0.240 -0.731", "O -3.787 -0.019 -1.381", "O 1.656 -2.456 2.074", "N -0.638 -1.119 0.422", "In 1.507 -0.753 0.530", "O -1.200 -0.577 -2.743", "O -0.379 2.706 1.477", "F 3.537 -0.650 0.803", "F 1.294 -0.833 -3.088", "O 1.627 0.791 -1.077", "O -0.699 1.967 -1.010", "O 1.805 -2.299 -1.100", "O 1.247 0.755 2.166", "H -1.915 1.817 1.583", "H -2.841 0.603 1.951", "H 2.482 -2.444 2.588", "H 1.590 0.287 -1.938", "H -0.760 -2.064 0.045", "H -0.205 -0.700 -2.898", "H -0.439 2.637 0.479", "H -0.224 3.636 1.701", "H -1.622 -1.418 -2.980", "H 0.783 1.346 -1.084", "H -4.399 0.261 -0.685", "H -1.010 -1.152 1.376", "H 0.941 -2.481 2.732", "H -0.972 2.503 -1.769", "H 2.707 -2.655 -1.135", "H 1.646 -1.824 -1.982", "H 2.088 1.108 2.499", "H 0.677 1.550 1.932"], "saddle 1": ["O -1.973 -1.606 -1.297", "In -0.913 0.041 -2.037", "O -1.310 0.913 -3.845", "O 0.517 -1.430 -3.057", "N 0.669 0.593 -0.654", "In 0.672 -0.408 1.244", "O -0.870 -1.928 0.926", "O 1.925 -2.874 -1.314", "F 2.121 -1.861 1.177", "F -1.367 1.615 1.557", "O 2.125 1.029 2.176", "O 0.699 3.209 1.855", "O -2.270 1.411 -0.806", "O -0.429 -0.078 3.118", "H -1.836 -2.384 -1.858", "H -1.860 1.700 -3.707", "H 1.155 -1.014 -3.659", "H 1.056 -1.958 -2.396", "H 1.576 0.410 -1.096", "H -1.546 -1.941 1.622", "H 2.015 -2.534 -0.393", "H 1.531 -3.754 -1.222", "H -1.371 -1.844 0.003", "H 2.965 1.078 1.689", "H 1.701 1.943 2.111", "H 0.642 1.601 -0.476", "H -0.153 2.708 1.749", "H 0.573 3.781 2.627", "H -1.975 1.491 0.157", "H -3.197 1.125 -0.790", "H 0.115 0.284 3.839", "H -0.985 0.682 2.757"], "intermediate 1": ["O 2.103 0.856 -1.274", "In 0.569 2.201 -0.775", "O 0.729 4.226 -0.985", "O 1.325 2.397 1.396", "N -0.971 0.883 -0.051", "In -0.297 -0.868 1.081", "O -0.619 -2.104 -0.785", "O -2.437 -1.132 1.796", "F 0.092 -2.593 2.180", "F 0.239 0.410 2.683", "O 1.879 -0.938 0.533", "O -2.223 -3.454 3.092", "O -0.344 1.873 -2.911", "O 0.563 -0.749 -2.767", "H 2.948 1.275 -1.493", "H 2.094 -0.222 -0.163", "H 1.102 3.247 1.807", "H 0.935 1.687 1.984", "H -1.552 0.579 -0.838", "H -0.171 -1.673 -1.573", "H -2.546 -1.985 2.304", "H -3.088 -1.154 1.075", "H -0.246 -2.998 -0.719", "H 2.456 -0.765 1.293", "H 0.404 4.486 -1.861", "H -1.595 1.409 0.567", "H -2.291 -3.395 4.057", "H -1.269 -3.293 2.882", "H 0.094 2.394 -3.604", "H -0.153 0.928 -3.125", "H 0.960 -1.256 -3.492", "H 1.310 -0.271 -2.313"], "saddle 2": ["O 0.252 3.867 -1.045", "In -0.108 1.838 -1.058", "O 2.088 1.310 -0.624", "O 0.313 2.152 -3.376", "N -0.536 -0.201 -1.399", "In 0.272 -1.890 0.713", "O -0.754 -3.299 2.298", "O -1.974 -1.302 0.644", "F -0.069 -3.399 -0.618", "F 2.003 -1.228 -0.353", "O 0.402 -0.370 2.130", "O -2.399 2.306 -1.400", "O -0.479 1.832 1.184", "O 2.056 -3.126 1.610", "H 0.172 4.192 -0.136", "H 2.146 0.318 -0.473", "H 0.930 2.879 -3.565", "H 0.691 1.372 -3.814", "H 0.262 -0.628 -1.877", "H -0.222 -4.067 2.564", "H -2.554 -2.041 0.397", "H -1.773 -0.813 -0.195", "H -0.951 -2.828 3.125", "H 1.331 -0.227 2.368", "H 2.438 1.731 0.177", "H -1.306 -0.275 -2.072", "H -3.006 1.680 -0.971", "H -2.661 3.183 -1.074", "H -1.422 1.897 1.403", "H -0.145 0.949 1.596", "H 2.873 -2.730 1.264", "H 2.134 -3.084 2.578"], "the products' complex": ["O 1.214 0.115 -1.685", "In -0.869 0.359 -1.374", "O -1.151 -1.445 -0.274", "O 1.283 1.369 1.678", "N -3.093 0.669 -1.626", "In 1.819 -0.687 2.231", "O 2.329 -1.164 0.147", "O -0.329 -1.109 2.050", "F 3.718 -0.013 2.687", "F 2.190 -2.632 2.830", "O 1.249 -0.114 4.386", "O -0.777 2.128 -2.929", "O -0.680 1.782 0.195", "O -1.084 -0.824 -3.398", "H 1.652 0.972 -1.795", "H -0.597 -1.881 2.574", "H 0.441 1.528 1.052", "H 1.917 -0.362 5.048", "H -3.618 0.187 -0.891", "H 2.206 -2.102 -0.068", "H -0.673 -1.281 1.055", "H -3.343 1.661 -1.578", "H 1.853 -0.610 -0.621", "H -0.650 -2.170 -0.677", "H 2.023 1.855 1.281", "H -3.434 0.315 -2.524", "H -0.161 1.958 -3.661", "H -1.485 1.846 0.730", "H -0.461 2.950 -2.518", "H 0.420 -0.520 4.690", "H -0.227 -1.189 -3.674", "H -1.681 -1.589 -3.344"]}, "run_times": ["search by a learned potential (OrbMol-v2) plus a model of solvation (32 atoms): 692 s on 32 vCPUs (AMD EPYC).", "convergence of saddles, with the descents to their ends, by B3LYP-D4 in C-PCM water, in PySCF, 6 runs (32 atoms): 466 to 1,607 s each on 16 vCPUs (AMD EPYC, Intel Xeon).", "relaxation of the lowest candidates by B3LYP-D4 in C-PCM water, in PySCF, 9 runs (32 atoms): 199 to 933 s each on 16 vCPUs (AMD EPYC, Intel Xeon).", "search by a learned potential (OrbMol-v2) plus a model of solvation, 10 runs (11 to 32 atoms): 42 to 1,285 s each on 16 vCPUs (AMD EPYC, Intel Xeon).", "vibrations by B3LYP-D4 in C-PCM water, in PySCF, 6 runs (32 atoms): 964 to 1,505 s each on 32 vCPUs (AMD EPYC, Intel Xeon).", "def2-TZVPD single points in PySCF, in four functionals in SMD water, and in ωB97M-V also in C-PCM and a vacuum, 13 runs (32 atoms): 821 to 1,496 s each on 8 vCPUs (AMD EPYC, Intel Xeon).", "relaxation of the lowest candidates by B3LYP-D4 in C-PCM water, in PySCF (17 atoms): 481 s on 8 vCPUs (AMD EPYC).", "vibrations by B3LYP-D4 in C-PCM water, in PySCF (17 atoms): 242 s on 16 vCPUs (AMD EPYC).", "relaxation of the lowest candidates by B3LYP-D4 in C-PCM water, in PySCF, 9 runs (2 to 15 atoms): 12 to 165 s each on 4 vCPUs (AMD EPYC, Intel Xeon).", "vibrations by B3LYP-D4 in C-PCM water, in PySCF, 4 runs (2 to 15 atoms): 7 to 311 s each on 4 vCPUs (AMD EPYC).", "search by a learned potential (OrbMol-v2) plus a model of solvation, 2 runs (2 to 8 atoms): 11 to 187 s each on 4 vCPUs (AMD EPYC).", "def2-TZVPD single points in PySCF, in four functionals in SMD water, and in ωB97M-V also in C-PCM and a vacuum, 5 runs (2 to 17 atoms): 11 to 519 s each on 4 vCPUs (AMD EPYC, Intel Xeon)."]}